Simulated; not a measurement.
{"material": "amorphous SiO₂/largely crystalline HfO₂ with an oxide layer of 75% P and 25% Po", "family": "dipole layers between amorphous silica and largely crystalline hafnia", "design": {"dopant": "P", "codopant": "Po", "share": 25}, "added_cations_1e14_per_cm2": {"P": 5.44, "Po": 1.81}, "method": "Learned potentials made this structure. NEP89 quenched the two films, and PET-MAD relaxed them, and then, with every mass set to 25 u, melted the middle of the stack at 5000 K, held it at 3200 K for 4.5 ps, cooled it to 1400 K in 9 ps and then to 100 K, and relaxed it. r²SCAN at 500 eV (PAW, Γ point, dipole correction) then relaxed it for up to 12 steps, towards 0.12 eV/Å. Atoms tagged 0 stayed where the potentials put them, and those tagged 2 moved as one body. The undoped stacks' and crystalline oxides' values were calculated beforehand in the DFT code, with the same PAW files. A threshold shift is the vacuum step of a blank, which is the same stack with a layer of HfO₂, less this stack's. In trials with P alone, no chain of bonds joined the silica to the hafnia in 3 of 16 cells. The shift of such a cell is that of two separate faces with the oxide between them, and not of a bonded gate stack.", "check_against_measurements": "This method missed its check: for six elements, differences between mean shifts were 0.32 V off, where 0.25 was allowed and predicting no change gives 0.44. That supports a large change's direction, and not its size. The other quantities are unchecked. No measured shift was compared for P. No measured shift was compared for Po.", "limits": "There is no silicon channel, gate metal or fixed charge, and the layer was put at the interface by hand. The potentials have no explicit long-range electrostatics. PET-MAD's energies favour large dipoles more than r²SCAN's do, so it probably exaggerates differences between layers. The slab's free faces can set its gap. The melt's height is fixed by an assumed volume for each oxide, which the added thickness mostly repeats.", "note": "This is one small glass. Its step scatters from glass to glass by 0.6 to 1.2 V, depending on the layer, so only the mean of many is a prediction. A state's shares are as the DFT code divides it among the atoms, and another division would give other shares.", "zero_of_the_shifts": "The blank only adds HfO₂ to HfO₂, which should shift nothing, yet its vacuum step lies 0.26 ± 0.05 V from that of the stack with no layer, for an unknown cause. So the zero of these shifts is unsure by about that much, and those from the blank were mostly more negative than the measured ones.", "threshold_shift_of_all_cells_V": {"mean": -1.216, "standard_error": 0.086, "cells": 121, "mean_from_the_stack_with_no_layer": -0.967}, "r2SCAN": {"vacuum_step_hafnia_less_silica_eV": -1.697, "slab_gap_eV": 3.303, "highest_filled_state_shares": {"O": 0.96, "Si": 0.04, "Hf": 0.0, "P": 0.0, "Po": 0.0}, "lowest_empty_state_shares": {"O": 0.47, "Si": 0.0, "Hf": 0.01, "P": 0.03, "Po": 0.49}, "threshold_shift_V": 0.345, "largest_force_left_eV_per_angstrom": 0.314, "dopants": {"P": {"effective_coordination_number": 3.88, "oxygen_bond_angstrom": 1.54, "share_of_its_oxygens_on_Si": 0.05, "share_of_its_oxygens_on_Hf": 0.48}, "Po": {"effective_coordination_number": 3.66, "oxygen_bond_angstrom": 2.084, "share_of_its_oxygens_on_Si": 0.0, "share_of_its_oxygens_on_Hf": 0.25}}, "Si_O_Si_bridges": 48, "oxygens_on_one_Si": 1, "O_O_bonds": 0}, "structure_from_the_learned_potentials": {"cell_angstrom": [10.5, 10.5, 30.0], "elements": "O O O O Si O O Si O Si O Si O O O O O Si Si O O Si Si Si O Si O O O Si O O O Si Si O O O Si O Si O O Si O Si O O Si O O O O O Si O O O O O O Si O Si Si O O O Si O O Si O O Hf O O O O O Hf O Hf Hf O O O Hf Hf O Hf Hf O O Hf Hf O O O O O O O O O Hf O O Hf Hf O O O O O O O Hf O O O Hf Hf Hf O Hf Hf O O O Hf O O O Hf O O O Hf O Hf O Hf O O O O O P P O O P P Po P O O O Po P O O O O O O O O O O", "tags": "111010101100111010101010011111110101000001110000000000011001110011110001112212122212112122222111111122121221212212112121112111222212211221112122111111111111111111111111111", "positions_angstrom": [[2.391, 5.838, 11.465], [7.709, 8.388, 9.589], [9.853, 2.472, 12.002], [5.884, 2.443, 5.513], [0.727, 1.773, 11.506], [0.564, 1.267, 5.428], [7.23, 1.774, 11.97], [8.22, 1.629, 8.313], [8.662, 6.027, 9.478], [3.638, 5.343, 10.523], [4.979, 0.571, 7.278], [3.121, 4.092, 7.696], [6.521, 9.669, 11.675], [0.464, 9.4, 9.728], [0.954, 8.057, 11.94], [8.508, 2.124, 5.274], [9.099, 9.312, 11.644], [9.2, 8.319, 5.89], [1.411, 8.296, 9.0], [8.0, 7.351, 5.284], [5.786, 0.918, 9.868], [5.835, 0.018, 8.532], [7.702, 8.612, 11.198], [1.862, 1.843, 8.79], [3.276, 1.653, 5.644], [4.309, 7.815, 9.081], [8.49, 2.16, 9.791], [3.135, 4.957, 9.046], [10.16, 5.778, 11.642], [0.986, 6.587, 11.188], [8.027, 4.295, 11.403], [0.895, 6.866, 9.589], [7.012, 6.582, 7.561], [8.617, 5.775, 11.088], [3.934, 6.487, 6.183], [2.925, 8.523, 9.54], [9.583, 1.3, 7.51], [5.411, 6.386, 5.489], [4.66, 1.943, 6.463], [0.157, 7.94, 5.241], [6.974, 6.236, 5.96], [0.78, 0.216, 12.012], [3.206, 1.905, 9.728], [8.387, 2.697, 11.31], [1.915, 0.639, 7.699], [9.534, 1.0, 5.906], [1.792, 3.168, 7.828], [2.84, 7.321, 5.324], [8.152, 7.243, 8.522], [7.395, 0.229, 8.125], [2.162, 9.77, 5.438], [4.149, 7.168, 7.625], [7.429, 4.682, 5.642], [3.195, 5.057, 6.408], [1.643, 8.293, 5.821], [4.601, 1.377, 11.968], [4.629, 6.642, 10.215], [9.048, 9.944, 5.639], [7.467, 2.858, 7.555], [7.771, 7.044, 11.771], [4.191, 3.957, 11.196], [6.052, 0.776, 11.467], [4.41, 3.12, 7.552], [1.981, 0.748, 6.053], [3.572, 2.42, 11.244], [0.674, 1.787, 9.875], [5.365, 9.018, 8.897], [2.112, 2.469, 12.004], [7.337, 3.072, 5.947], [9.196, 7.953, 7.493], [1.437, 8.235, 7.418], [0.182, 9.38, 11.339], [7.563, 0.58, 20.934], [0.451, 8.6, 21.153], [2.192, 0.551, 24.331], [0.44, 6.95, 24.755], [5.725, 0.689, 19.198], [2.195, 9.798, 22.747], [8.802, 3.27, 18.988], [5.693, 9.805, 22.743], [9.191, 0.552, 24.329], [5.692, 7.278, 22.944], [9.246, 9.922, 20.614], [5.692, 0.555, 24.328], [5.664, 3.196, 19.052], [4.828, 4.963, 16.25], [5.692, 2.028, 22.938], [7.336, 1.959, 19.511], [7.443, 8.392, 23.227], [7.443, 4.51, 24.7], [5.692, 5.804, 24.332], [0.444, 3.138, 23.229], [3.943, 4.509, 24.704], [0.322, 5.876, 20.931], [7.474, 7.304, 19.149], [9.28, 4.113, 17.197], [5.724, 8.364, 19.128], [9.403, 5.655, 15.854], [2.088, 8.709, 19.224], [0.482, 3.398, 21.044], [0.442, 4.508, 24.7], [9.193, 7.273, 22.934], [3.97, 8.899, 21.037], [7.445, 6.952, 24.754], [7.391, 8.528, 21.071], [7.443, 3.142, 23.226], [2.192, 7.27, 22.941], [9.213, 8.34, 19.384], [3.941, 8.39, 23.231], [9.248, 4.599, 20.534], [7.443, 9.76, 24.702], [0.441, 9.757, 24.698], [7.411, 3.279, 21.119], [2.192, 2.021, 22.939], [9.581, 5.634, 18.697], [3.107, 0.931, 19.654], [3.94, 6.95, 24.759], [5.672, 4.553, 20.627], [9.193, 2.024, 22.939], [8.017, 7.763, 17.268], [3.886, 3.562, 21.154], [2.075, 4.571, 20.657], [3.942, 3.141, 23.229], [3.788, 7.543, 19.341], [4.541, 6.119, 20.464], [1.998, 10.132, 20.632], [2.192, 5.801, 24.332], [5.692, 4.556, 22.745], [3.942, 1.701, 24.755], [3.944, 9.759, 24.704], [4.213, 1.846, 18.372], [7.441, 1.702, 24.753], [9.19, 9.801, 22.744], [0.297, 0.585, 20.443], [5.847, 9.771, 20.621], [9.193, 4.55, 22.743], [0.442, 1.699, 24.758], [7.465, 5.744, 20.463], [0.478, 7.276, 19.461], [2.231, 6.159, 19.361], [9.192, 5.804, 24.326], [9.197, 1.994, 16.643], [0.443, 8.387, 23.226], [2.194, 4.55, 22.748], [4.847, 9.244, 15.134], [0.091, 10.343, 17.138], [2.654, 3.636, 18.796], [0.433, 7.788, 17.394], [3.674, 6.067, 16.269], [9.058, 0.524, 17.007], [4.694, 0.668, 16.766], [8.316, 10.161, 16.063], [4.802, 0.395, 15.261], [6.368, 5.294, 16.604], [2.918, 8.969, 14.476], [2.215, 3.717, 17.313], [3.111, 2.687, 16.681], [0.737, 3.568, 17.141], [0.157, 8.706, 15.117], [8.521, 7.42, 15.438], [0.655, 8.995, 16.532], [2.449, 5.163, 16.66], [3.952, 7.081, 17.333], [3.344, 0.512, 14.579], [5.864, 1.06, 14.513], [8.58, 0.482, 18.52], [6.358, 5.86, 18.012], [2.209, 9.258, 16.398], [7.225, 4.049, 16.572], [6.68, 6.266, 15.453], [3.391, 6.696, 14.931]]}, "structure_after_r2SCAN": {"cell_angstrom": [10.5, 10.5, 30.0], "elements": "O O O O Si O O Si O Si O Si O O O O O Si Si O O Si Si Si O Si O O O Si O O O Si Si O O O Si O Si O O Si O Si O O Si O O O O O Si O O O O O O Si O Si Si O O O Si O O Si O O Hf O O O O O Hf O Hf Hf O O O Hf Hf O Hf Hf O O Hf Hf O O O O O O O O O Hf O O Hf Hf O O O O O O O Hf O O O Hf Hf Hf O Hf Hf O O O Hf O O O Hf O O O Hf O Hf O Hf O O O O O P P O O P P Po P O O O Po P O O O O O O O O O O", "tags": "111010101100111010101010011111110101000001110000000000011001110011110001112212122212112122222111111122121221212212112121112111222212211221112122111111111111111111111111111", "positions_angstrom": [[2.404, 5.884, 11.437], [7.736, 8.359, 9.59], [9.835, 2.441, 12.004], [5.884, 2.443, 5.513], [0.718, 1.778, 11.489], [0.564, 1.267, 5.428], [7.228, 1.724, 11.977], [8.22, 1.629, 8.313], [8.675, 5.998, 9.447], [3.651, 5.377, 10.49], [4.979, 0.571, 7.278], [3.121, 4.092, 7.696], [6.522, 9.507, 11.626], [0.466, 9.411, 9.691], [1.017, 8.063, 11.835], [8.508, 2.124, 5.274], [9.132, 9.239, 11.634], [9.2, 8.319, 5.89], [1.428, 8.309, 8.987], [8.0, 7.351, 5.284], [5.767, 0.743, 9.986], [5.835, 0.018, 8.532], [7.724, 8.549, 11.194], [1.862, 1.843, 8.79], [3.276, 1.653, 5.644], [4.33, 7.833, 9.061], [8.497, 2.149, 9.787], [3.12, 4.981, 9.031], [10.179, 5.769, 11.61], [0.984, 6.578, 11.11], [8.041, 4.255, 11.391], [0.891, 6.862, 9.526], [7.012, 6.582, 7.561], [8.631, 5.719, 11.043], [3.934, 6.487, 6.183], [2.94, 8.528, 9.545], [9.583, 1.3, 7.51], [5.411, 6.386, 5.489], [4.66, 1.943, 6.463], [0.157, 7.94, 5.241], [6.974, 6.236, 5.96], [0.789, 0.218, 11.981], [3.203, 1.947, 9.704], [8.36, 2.64, 11.312], [1.915, 0.639, 7.699], [9.534, 1.0, 5.906], [1.792, 3.168, 7.828], [2.84, 7.321, 5.324], [8.152, 7.243, 8.522], [7.395, 0.229, 8.125], [2.162, 9.77, 5.438], [4.149, 7.168, 7.625], [7.429, 4.682, 5.642], [3.195, 5.057, 6.408], [1.643, 8.293, 5.821], [4.55, 1.493, 11.943], [4.647, 6.666, 10.205], [9.048, 9.944, 5.639], [7.467, 2.858, 7.555], [7.809, 6.972, 11.768], [4.188, 4.01, 11.174], [5.989, 0.658, 11.698], [4.41, 3.12, 7.552], [1.981, 0.748, 6.053], [3.549, 2.484, 11.209], [0.666, 1.779, 9.861], [5.405, 8.98, 8.796], [2.076, 2.538, 11.962], [7.337, 3.072, 5.947], [9.196, 7.953, 7.493], [1.437, 8.235, 7.418], [0.191, 9.393, 11.298], [7.592, -0.286, 20.182], [0.483, 7.752, 20.446], [2.215, -0.303, 23.629], [0.463, 6.095, 24.054], [5.768, -0.19, 18.457], [2.219, 8.943, 22.045], [8.794, 2.514, 18.278], [5.716, 8.951, 22.042], [9.214, -0.302, 23.627], [5.716, 6.424, 22.242], [9.295, 9.093, 19.95], [5.715, -0.3, 23.626], [5.717, 2.34, 18.33], [4.981, 4.153, 15.418], [5.715, 1.174, 22.236], [7.377, 1.112, 18.782], [7.466, 7.537, 22.525], [7.466, 3.655, 23.998], [5.715, 4.95, 23.63], [0.467, 2.283, 22.527], [3.967, 3.654, 24.002], [0.329, 5.062, 20.202], [7.54, 6.436, 18.469], [9.317, 3.349, 16.509], [5.721, 7.424, 18.492], [9.516, 4.958, 15.3], [2.098, 7.842, 18.52], [0.532, 2.593, 20.312], [0.466, 3.653, 23.999], [9.216, 6.419, 22.233], [3.978, 8.033, 20.334], [7.469, 6.097, 24.052], [7.425, 7.674, 20.374], [7.466, 2.287, 22.525], [2.216, 6.416, 22.239], [9.231, 7.568, 18.672], [3.964, 7.535, 22.529], [9.251, 3.79, 19.858], [7.466, 8.905, 24.0], [0.464, 8.902, 23.996], [7.424, 2.402, 20.413], [2.216, 1.166, 22.238], [9.431, 4.956, 18.043], [3.152, 0.023, 18.863], [3.963, 6.096, 24.057], [5.665, 3.667, 19.945], [9.217, 1.169, 22.238], [7.864, 7.148, 16.606], [3.914, 2.632, 20.463], [2.141, 3.755, 19.946], [3.965, 2.286, 22.527], [3.776, 6.648, 18.662], [4.372, 5.152, 19.801], [2.045, 9.276, 19.926], [2.215, 4.946, 23.631], [5.715, 3.702, 22.044], [3.965, 0.846, 24.053], [3.967, 8.904, 24.002], [4.28, 1.003, 17.639], [7.464, 0.848, 24.051], [9.213, 8.946, 22.042], [0.349, -0.259, 19.761], [5.868, 8.891, 19.905], [9.216, 3.696, 22.041], [0.465, 0.844, 24.057], [7.411, 4.881, 19.807], [0.465, 6.458, 18.734], [2.169, 5.299, 18.555], [9.215, 4.949, 23.625], [9.387, 1.29, 15.888], [0.466, 7.532, 22.524], [2.218, 3.695, 22.046], [4.998, 8.572, 14.479], [0.354, 9.754, 16.519], [2.922, 2.864, 18.09], [0.379, 7.177, 16.604], [3.786, 5.199, 15.542], [9.29, -0.176, 16.288], [5.028, 0.177, 15.887], [8.692, 9.4, 15.294], [4.901, -0.335, 14.462], [6.506, 4.507, 15.806], [2.99, 8.199, 13.909], [2.283, 2.89, 16.677], [2.944, 1.706, 16.023], [0.788, 2.947, 16.771], [0.668, 8.285, 14.398], [8.654, 6.724, 14.915], [0.922, 8.412, 15.904], [2.592, 4.227, 15.851], [4.048, 6.118, 16.693], [3.416, -0.23, 13.9], [5.899, 0.301, 13.546], [8.686, -0.234, 17.734], [6.49, 4.993, 17.243], [2.499, 8.509, 15.933], [7.336, 3.241, 15.725], [6.858, 5.537, 14.713], [3.482, 5.935, 14.275]]}, "run_times": ["melt and quench of 2 cells with the learned potential PET-MAD, 64 runs (171 atoms): 2,550 to 6,141 s each on 4 vCPUs (AMD EPYC, Intel Xeon).", "r²SCAN relaxation, 126 runs (171 atoms): 370 to 3,231 s each on 16 vCPUs (AMD EPYC, Intel Xeon).", "HSE06 single point, 4 runs (171 atoms): 713 to 1,000 s each on 16 vCPUs (AMD EPYC)."]}